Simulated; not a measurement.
{"formula": "CaCl3F12", "space_group": "R3c", "property": "electric field gradients and quadrupole couplings", "method": {"name": "r²SCAN", "program": "dft", "known_error": "In our tests on 74 crystals, none a known magnet or with a U, 83 quadrupole couplings lay typically 10% from the measured ones, but small ones can be far off, and in four salts with nearly degenerate d orbitals Fe's Mössbauer splittings were mostly 1.6 to 3 times too large."}, "notes": ["The gradients are for atoms at rest. Vzz is the tensor's principal value of largest size. A coupling is the size of eQVzz/h, for the isotope's tabulated quadrupole moment Q (Stone, IAEA, INDC(NDS)-0833, 2021). A site's number counts its element's sites in the structure's order.", "The gradients are those of the magnetic state, whose order, uneven filling of the orbitals or slight distortion can give a site a gradient or an asymmetry that the structure's symmetry forbids. Where it makes a site's atoms differ, the largest is given. An NQR line leaves out the hyperfine field of that order, which would split it.", "The remaining notes are on the crystal's structure and ground state.", "Without a U, r²SCAN can turn an insulating oxide or halide with moments into a metal.", "r²SCAN can give a metal moments that are too large, or that the real one lacks, and can choose the wrong order."], "caution": "Some of these results are doubtful; see the notes after them.", "values": {"sites": {"Ca": {"Vzz_1e21_V_per_m2": 0.98, "asymmetry": 0.0, "isotope": "43Ca", "quadrupole_coupling_size_MHz": 0.964, "highest_NQR_line_MHz": 0.207}, "Cl": {"Vzz_1e21_V_per_m2": -64.6, "asymmetry": 0.04, "Vzz_axis": "at 90° to its shortest bond (to F)", "isotope": "35Cl", "quadrupole_coupling_size_MHz": 128, "highest_NQR_line_MHz": 63.8}, "F1": {"Vzz_1e21_V_per_m2": 29.0, "asymmetry": 0.02}, "F2": {"Vzz_1e21_V_per_m2": 16.2, "asymmetry": 0.12}, "F3": {"Vzz_1e21_V_per_m2": 29.1, "asymmetry": 0.02}, "F4": {"Vzz_1e21_V_per_m2": 16.6, "asymmetry": 0.14}}}, "structure": {"cell": {"a": 10.776, "c": 16.385}, "sites": [["Ca", "6a", 0, 0, 0], ["Cl", "18b", 0.0056, 0.328, 0.2513], ["F", "18b", 0.0402, 0.5152, 0.9147], ["F", "18b", 0.0538, 0.1934, 0.577], ["F", "18b", 0.1812, 0.4002, 0.9243], ["F", "18b", 0.1819, 0.4786, 0.5893]], "relaxed_in": "r²SCAN", "starting_structure": "a calculated one from the Alexandria database"}, "ground_state": {"method": "r²SCAN", "program": "dft", "energy_above_hull_meV_per_atom": 79, "magnetic_order": "ferromagnetic", "kind_of_order_is_decided_in_this_method": false}, "notes_on_the_results": {"notes": ["Among the atoms of Cl, Vzz lies along 6 different directions.", "By Löwdin's projections, Cl's p orbital along the axis of Vzz holds 1.83 electrons, and the two across it 0.90 each on average. These counts move charge from anions to cations, so they compare only between sites with like neighbours, and to about 0.03 electron. In our tests such counts followed large changes of a gradient, but not always those of about 10%.", "At Ca, F1, F2, F3 and F4, a coarser mesh of k-points may change the gradient by up to a quarter, or by 0.04 × 10²¹ V/m² where it is small.", "The remaining notes are on the crystal's structure and ground state.", "The magnetic order is undecided, since the lowest states are too close to rank with confidence.", "The ground state's Fermi level lies less than 0.1 eV below a gap of about 4.3 eV, with 2 holes between them for every 32 atoms."]}, "run_times": {"this_property": ["r²SCAN single point with electric field gradients, 2 runs (32 atoms, spin-polarised): 37 s (108 k-points) and 59 s (200 k-points) on 16 vCPUs (AMD EPYC).", "r²SCAN single point (32 atoms, 175 k-points, spin-polarised): 71 s on 16 vCPUs (AMD EPYC).", "Together these used 45 vCPU-minutes."]}}